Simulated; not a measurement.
{"formula": "Fe5O4F8", "space_group": "Cmmm", "property": "infrared spectrum", "method": {"name": "r²SCAN+U (U = 2.5 eV on Fe), from the harmonic vibrations at Γ and the Born charges, with those charges from Berry phases, and with the electronic permittivity in HSE06", "program": "dft", "known_error": "In our tests of r²SCAN on 200 measured infrared and Raman lines of 41 crystals, half of the frequencies were within 1.6% and nine in ten within 7%, soft ones worst, but no intensity was compared with a measurement; none of those tests was on a magnet."}, "notes": ["In our tests HSE06's electronic permittivity was 5% below the measured one in MnO, and 7 to 25% below PBEsol+U's in four oxides.", "By symmetry, the optical modes are 8Ag + 4B1g + 6B2g + 6B3g, seen in Raman spectra alone; 8B1u + 7B2u + 7B3u, seen in infrared spectra alone; and 2Au, seen in neither.", "Only a few kinds of bond are examined in naming a mode's motion, so it may also stretch others.", "The lines are at their harmonic, transverse frequencies. Stability away from Γ wasn't calculated. Intensities are areas, averaged over directions and for a mole of the formula as it's written. A relative one has the largest as 100, and is null where symmetry forbids the line. Brackets give the direction of the field that is absorbed. Only the main shares of the kinetic energy are given.", "The remaining notes are on the crystal's structure and ground state.", "In our tests on five chlorides and bromides, the gap in r²SCAN with a U was up to 1.5 eV too narrow. We have tested no fluoride, whose gap may be several eV too narrow.", "r²SCAN+U can choose the wrong magnetic order, or give one to a crystal that really has none."], "caution": "The crystal's structure or ground state is in some doubt; see the notes after the results.", "structure": {"cell": {"a": 6.369, "b": 6.869, "c": 8.789}, "sites": [["Fe", "2a", 0, 0, 0], ["Fe", "4k", 0, 0, 0.327], ["Fe", "4l", 0, 0.5, 0.1804], ["O", "8o", 0.1958, 0, 0.156], ["F", "4h", 0.194, 0, 0.5], ["F", "4i", 0, 0.3091, 0], ["F", "8n", 0, 0.2889, 0.322]], "relaxed_in": "r²SCAN+U (U = 2.5 eV on Fe)", "starting_structure": "a calculated one from the Materials Project"}, "values": {"infrared_active_lines": 22, "strongest_line_cm-1": 588, "its_intensity_km_per_mol": 3308, "total_intensity_km_per_mol": 11311, "highest_polar_longitudinal_frequency_cm-1": 749, "lines": [{"frequency_cm-1": 82, "symmetry": "B1g", "relative_intensity": null, "raman_active": true, "kinetic_energy": "F 80%, O 20%"}, {"frequency_cm-1": 92, "symmetry": "B3g", "relative_intensity": null, "raman_active": true, "kinetic_energy": "Fe 75%, F 20%"}, {"frequency_cm-1": 106, "symmetry": "B2g", "relative_intensity": null, "raman_active": true, "kinetic_energy": "Fe 76%, F 17%"}, {"frequency_cm-1": 155, "symmetry": "Au", "relative_intensity": null, "raman_active": false, "kinetic_energy": "F 78%, O 22%"}, {"frequency_cm-1": 161, "symmetry": "B1g", "relative_intensity": null, "raman_active": true, "kinetic_energy": "F 81%, O 19%"}, {"frequency_cm-1": 162, "symmetry": "B1u (∥ c)", "relative_intensity": 2, "raman_active": false, "kinetic_energy": "Fe 76%, F 21%"}, {"frequency_cm-1": 163, "symmetry": "B3u (∥ a)", "relative_intensity": 0, "raman_active": false, "kinetic_energy": "Fe 76%, F 20%"}, {"frequency_cm-1": 165, "symmetry": "B2u (∥ b)", "relative_intensity": 2, "raman_active": false, "kinetic_energy": "Fe 73%, F 26%"}, {"frequency_cm-1": 176, "symmetry": "B2g", "relative_intensity": null, "raman_active": true, "kinetic_energy": "F 89%"}, {"frequency_cm-1": 182, "symmetry": "B3g", "relative_intensity": null, "raman_active": true, "kinetic_energy": "F 53%, Fe 41%"}, {"frequency_cm-1": 184, "symmetry": "B3u (∥ a)", "relative_intensity": 12, "raman_active": false, "kinetic_energy": "F 85%, Fe 15%"}, {"frequency_cm-1": 197, "symmetry": "B2u (∥ b)", "relative_intensity": 0, "raman_active": false, "kinetic_energy": "F 89%"}, {"frequency_cm-1": 205, "symmetry": "Ag", "relative_intensity": null, "raman_active": true, "kinetic_energy": "F 48%, Fe 48%"}, {"frequency_cm-1": 232, "symmetry": "B1g", "relative_intensity": null, "raman_active": true, "kinetic_energy": "F 100%"}, {"frequency_cm-1": 233, "symmetry": "B2u (∥ b)", "relative_intensity": 3, "raman_active": false, "kinetic_energy": "Fe 55%, F 39%"}, {"frequency_cm-1": 240, "symmetry": "B3u (∥ a)", "relative_intensity": 15, "raman_active": false, "kinetic_energy": "F 85%"}, {"frequency_cm-1": 247, "symmetry": "B2u (∥ b)", "relative_intensity": 38, "raman_active": false, "kinetic_energy": "F 38%, Fe 32%, O 30%", "motion": "stretches Fe–F"}, {"frequency_cm-1": 265, "symmetry": "B2g", "relative_intensity": null, "raman_active": true, "kinetic_energy": "Fe 92%"}, {"frequency_cm-1": 287, "symmetry": "B3g", "relative_intensity": null, "raman_active": true, "kinetic_energy": "O 75%, Fe 22%"}, {"frequency_cm-1": 296, "symmetry": "B1u (∥ c)", "relative_intensity": 9, "raman_active": false, "kinetic_energy": "F 74%, Fe 24%"}, {"frequency_cm-1": 305, "symmetry": "Au", "relative_intensity": null, "raman_active": false, "kinetic_energy": "O 78%, F 22%"}, {"frequency_cm-1": 312, "symmetry": "Ag", "relative_intensity": null, "raman_active": true, "kinetic_energy": "Fe 78%, F 16%"}, {"frequency_cm-1": 317, "symmetry": "B3g", "relative_intensity": null, "raman_active": true, "kinetic_energy": "F 78%, Fe 19%", "motion": "stretches Fe–F"}, {"frequency_cm-1": 324, "symmetry": "B3u (∥ a)", "relative_intensity": 19, "raman_active": false, "kinetic_energy": "Fe 81%"}, {"frequency_cm-1": 335, "symmetry": "Ag", "relative_intensity": null, "raman_active": true, "kinetic_energy": "F 75%, Fe 24%"}, {"frequency_cm-1": 337, "symmetry": "B1u (∥ c)", "relative_intensity": 12, "raman_active": false, "kinetic_energy": "Fe 63%, F 31%"}, {"frequency_cm-1": 346, "symmetry": "B3g", "relative_intensity": null, "raman_active": true, "kinetic_energy": "F 66%, Fe 27%", "motion": "stretches Fe–F"}, {"frequency_cm-1": 347, "symmetry": "B1g", "relative_intensity": null, "raman_active": true, "kinetic_energy": "O 61%, F 39%"}, {"frequency_cm-1": 347, "symmetry": "B2g", "relative_intensity": null, "raman_active": true, "kinetic_energy": "F 83%", "motion": "stretches Fe–F"}, {"frequency_cm-1": 353, "symmetry": "B2u (∥ b)", "relative_intensity": 3, "raman_active": false, "kinetic_energy": "Fe 44%, F 42%", "motion": "stretches Fe–F"}, {"frequency_cm-1": 363, "symmetry": "B1u (∥ c)", "relative_intensity": 19, "raman_active": false, "kinetic_energy": "F 80%, Fe 16%", "motion": "stretches Fe–F"}, {"frequency_cm-1": 372, "symmetry": "B2u (∥ b)", "relative_intensity": 2, "raman_active": false, "kinetic_energy": "F 61%, O 26%", "motion": "stretches Fe–F"}, {"frequency_cm-1": 391, "symmetry": "B1u (∥ c)", "relative_intensity": 56, "raman_active": false, "kinetic_energy": "F 63%, Fe 23%", "motion": "stretches Fe–F"}, {"frequency_cm-1": 396, "symmetry": "Ag", "relative_intensity": null, "raman_active": true, "kinetic_energy": "F 93%", "motion": "stretches Fe–F"}, {"frequency_cm-1": 411, "symmetry": "B3u (∥ a)", "relative_intensity": 0, "raman_active": false, "kinetic_energy": "F 66%, Fe 30%", "motion": "stretches Fe–F"}, {"frequency_cm-1": 443, "symmetry": "B2g", "relative_intensity": null, "raman_active": true, "kinetic_energy": "O 93%", "motion": "stretches Fe–O"}, {"frequency_cm-1": 460, "symmetry": "B3g", "relative_intensity": null, "raman_active": true, "kinetic_energy": "F 81%, Fe 16%", "motion": "stretches Fe–F"}, {"frequency_cm-1": 472, "symmetry": "B1u (∥ c)", "relative_intensity": 1, "raman_active": false, "kinetic_energy": "F 65%, O 23%", "motion": "stretches Fe–F"}, {"frequency_cm-1": 473, "symmetry": "B2u (∥ b)", "relative_intensity": 34, "raman_active": false, "kinetic_energy": "F 74%, Fe 21%", "motion": "stretches Fe–F"}, {"frequency_cm-1": 473, "symmetry": "Ag", "relative_intensity": null, "raman_active": true, "kinetic_energy": "F 59%, O 33%", "motion": "stretches Fe–F"}, {"frequency_cm-1": 482, "symmetry": "B3u (∥ a)", "relative_intensity": 2, "raman_active": false, "kinetic_energy": "O 93%", "motion": "stretches Fe–O"}, {"frequency_cm-1": 504, "symmetry": "Ag", "relative_intensity": null, "raman_active": true, "kinetic_energy": "F 85%", "motion": "stretches Fe–F"}, {"frequency_cm-1": 545, "symmetry": "B2g", "relative_intensity": null, "raman_active": true, "kinetic_energy": "O 94%", "motion": "stretches Fe–O"}, {"frequency_cm-1": 569, "symmetry": "B1u (∥ c)", "relative_intensity": 7, "raman_active": false, "kinetic_energy": "O 56%, F 29%, Fe 16%", "motion": "stretches Fe–O"}, {"frequency_cm-1": 588, "symmetry": "B3u (∥ a)", "relative_intensity": 100, "raman_active": false, "kinetic_energy": "O 76%, Fe 21%", "motion": "stretches Fe–O"}, {"frequency_cm-1": 608, "symmetry": "Ag", "relative_intensity": null, "raman_active": true, "kinetic_energy": "O 61%, Fe 26%", "motion": "stretches Fe–O"}, {"frequency_cm-1": 714, "symmetry": "Ag", "relative_intensity": null, "raman_active": true, "kinetic_energy": "O 89%", "motion": "stretches Fe–O"}, {"frequency_cm-1": 723, "symmetry": "B1u (∥ c)", "relative_intensity": 3, "raman_active": false, "kinetic_energy": "O 79%", "motion": "stretches Fe–O"}]}, "ground_state": {"method": "r²SCAN+U", "program": "dft", "energy_above_hull_meV_per_atom": 63, "magnetic_order": "ferrimagnetic", "kind_of_order_is_decided_in_this_method": false}, "notes_on_the_results": {"notes": ["The Born charges, as means over directions and each element's atoms, are 3.78 for Fe, −1.98 for O and −1.37 for F. A line's dipole needn't follow from the mean Born charges, since their principal values run from 2.26 to 5.74 for Fe, from −3.69 to −0.90 for O and from −3.22 to −0.63 for F.", "The remaining notes are on the crystal's structure and ground state.", "Learned potentials relaxed some other structures of this formula and put them higher, and DFT didn't calculate them, so one may still be lower.", "The magnetic order is undecided, since the lowest states are too close to rank with confidence.", "The gap depends on the order: in r²SCAN+U and on the same k-points, another state, with opposed spins and no net moment, has a gap that is 0.10 eV wider."]}, "run_times": {"this_property": ["r²SCAN+U finite-difference Γ-point phonons with their ground state (17 atoms, 144 k-points, spin-polarised): 11 min on 16 vCPUs (Intel Xeon).", "r²SCAN+U single point with Berry-phase polarisation, 23 runs (17 atoms, 320 k-points, spin-polarised): 24 s to 1.8 min each on 16 vCPUs (Intel Xeon), summing to 22 min.", "HSE06 single point (17 atoms, 48 k-points, spin-polarised): 4.4 min on 16 vCPUs (Intel Xeon).", "HSE06 DFPT permittivity and Born charges with their ground state (17 atoms, 48 k-points, further k-points of its own for the field's response, spin-polarised): 8.0 min on 32 vCPUs (Intel Xeon).", "Together these used 14 vCPU-hours."]}}